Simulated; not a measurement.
{"formula": "C9H12BrNO3S", "space_group": "P-1", "property": "relaxed structure and formation energy", "method": {"name": "r²SCAN+rVV10", "program": "dft", "known_error": "On molecular and organic crystals with hydrogen in our tests, none with a Hubbard U, it put 14 formation energies 0.1 eV per atom below their measured enthalpies, and made volumes 5% too small, on average. Its competing phases and elements may have used any of our builds. Put on one zero, their energies agreed within 0.13 meV per atom in nine of ten, but about one magnetic run in fifty ended in another state."}, "notes": ["The hull is built from a list of measured and predicted phases of these elements, in the same method. Most of those were relaxed by a learned potential and then loosely by DFT, which in a few left the potential's cell as it was.", "The formation energy leaves out zero-point energy, which matters with so much hydrogen.", "The cohesive energy is relative to free atoms, and not to free molecules.", "An organic compound can lie far above the hull and still keep, since its bonds change only over high barriers.", "The groups are judged by their atoms' distances, and leave out bonds to metals.", "A label such as C1 counts that element's sites, in the structure's order.", "The formation energy is relative to graphite, H₂ molecules, O₂ molecules, N₂ molecules, orthorhombic S₈ and solid Br₂.", "Our list of phases has no other structure of this formula, so none was compared.", "In a crystal of molecules, the gap in r²SCAN+rVV10 was typically 35 to 45% narrower than by G₀W₀ in our tests."], "values": {"formation_energy_eV_per_atom": -0.208, "energy_above_hull_meV_per_atom": 305, "cohesive_energy_eV_per_atom": 4.48, "band_gap_eV": 4.75, "gap_is_direct": false, "least_direct_gap_eV": 4.85, "density_g_per_cm3": 1.92, "volume_Å3_per_atom": 9.44, "magnetic_order": "none", "covalent_groups_of_non_metals_per_formula_unit": {"C9H12BrNO3S": 1}, "dimensions_of_bonding": 0, "is_polar": false, "nearest_neighbours_Å": {"C–H": 1.08, "C–C": 1.33, "C–O": 1.44, "O–S": 1.44, "C–N": 1.47, "C–Br": 1.97}, "neighbours": {"C1 and C2": "1 H at 1.08 Å and 2 C (1 at 1.33 and 1 at 1.51 Å) (C–C–C 105 to 106°)", "C3": "1 O at 1.44 Å and 3 C (2 at 1.51 and 1 at 1.58 Å)", "C4 and C9": "2 H at 1.08 to 1.10 Å (109° apart), 1 N at 1.47 to 1.48 Å and 1 C at 1.51 to 1.52 Å (N–C–C 102 to 103°)", "C5": "3 C (1 at 1.52, 1 at 1.53 and 1 at 1.58 Å) and 1 Br at 1.97 Å", "C6": "3 H at 1.09 Å and 1 S at 1.76 Å", "C7": "1 H at 1.09 Å, 1 O at 1.45 Å and 2 C at 1.51 and 1.56 Å", "C8": "2 H at 1.09 Å (109° apart) and 2 C at 1.53 and 1.56 Å (C–C–C 100°)", "H1, H2, H3, H4, H5, H6, H7, H8, H9, H10, H11 and H12": "1 C at 1.08 to 1.10 Å", "O1 and O3": "1 S at 1.44 Å", "O2": "2 C at 1.44 and 1.45 Å (96° apart)", "N": "2 C at 1.47 and 1.48 Å (110° apart) and 1 S at 1.63 Å", "S": "2 O at 1.44 Å (120° apart), 1 N at 1.63 Å and 1 C at 1.76 Å", "Br": "1 C at 1.97 Å"}, "lowest_mixture_of_other_formulas": [{"formula": "H2O", "space_group": "R-3", "share_of_atoms": 0.333, "formation_energy_eV_per_atom": -1.067, "structure_is_from": "the Materials Project"}, {"formula": "C", "share_of_atoms": 0.315}, {"formula": "NH4Br", "space_group": "P-43m", "share_of_atoms": 0.222, "formation_energy_eV_per_atom": -0.6, "structure_is_from": "the Materials Project"}, {"formula": "CH4", "space_group": "I-43m", "share_of_atoms": 0.093, "formation_energy_eV_per_atom": -0.258, "structure_is_from": "the Materials Project"}, {"formula": "S", "share_of_atoms": 0.037}], "energy_above_that_mixture_meV_per_atom": 305}, "structure": {"cell": {"a": 5.687, "b": 9.523, "c": 10.565, "alpha": 114.96, "beta": 89.65, "gamma": 99.74}, "sites": [["C", "2i", 0.0483, 0.2613, 0.2052], ["C", "2i", 0.0218, 0.6011, 0.7605], ["C", "2i", 0.1728, 0.8503, 0.7935], ["C", "2i", 0.2078, 0.0281, 0.8637], ["C", "2i", 0.2414, 0.8027, 0.638], ["C", "2i", 0.267, 0.7123, 0.1165], ["C", "2i", 0.2867, 0.6289, 0.7407], ["C", "2i", 0.3196, 0.6445, 0.6], ["C", "2i", 0.4285, 0.945, 0.6566], ["H", "2i", 0.087, 0.5125, 0.2621], ["H", "2i", 0.0394, 0.0709, 0.8874], ["H", "2i", 0.227, 0.2351, 0.1926], ["H", "2i", 0.1524, 0.7754, 0.1956], ["H", "2i", 0.214, 0.5473, 0.5113], ["H", "2i", 0.197, 0.5861, 0.0709], ["H", "2i", 0.321, 0.0738, 0.9612], ["H", "2i", 0.2853, 0.7523, 0.0336], ["H", "2i", 0.4583, 0.9578, 0.5604], ["H", "2i", 0.3946, 0.5546, 0.7594], ["H", "2i", 0.4022, 0.0649, 0.3012], ["H", "2i", 0.5076, 0.6522, 0.5774], ["O", "2i", 0.2999, 0.351, 0.9023], ["O", "2i", 0.3599, 0.7931, 0.8392], ["O", "2i", 0.4849, 0.276, 0.6737], ["N", "2i", 0.3238, 0.0747, 0.7579], ["S", "2i", 0.4482, 0.258, 0.8017], ["Br", "2i", 0.0289, 0.2099, 0.4846]], "relaxed_in": "r²SCAN+rVV10", "before_relaxation": {"source": "a measured one from the Crystallography Open Database", "space_group": "P-1", "cell": {"a": 5.948, "b": 9.587, "c": 10.777, "alpha": 114.31, "beta": 90.48, "gamma": 97.81}, "sites": [["C", "2i", 0.003, 0.262, 0.1993], ["C", "2i", 0.078, 0.6066, 0.7645], ["C", "2i", 0.1907, 0.8509, 0.791], ["C", "2i", 0.2123, 0.0249, 0.8604], ["C", "2i", 0.238, 0.8068, 0.6385], ["C", "2i", 0.2997, 0.7176, 0.1197], ["C", "2i", 0.3218, 0.6363, 0.7338], ["C", "2i", 0.3248, 0.6507, 0.5964], ["C", "2i", 0.4051, 0.9468, 0.6497], ["H", "2i", 0.0005, 0.4868, 0.2412], ["H", "2i", 0.0645, 0.0578, 0.8801], ["H", "2i", 0.1484, 0.2431, 0.1732], ["H", "2i", 0.2033, 0.7792, 0.1842], ["H", "2i", 0.2234, 0.5668, 0.5264], ["H", "2i", 0.2357, 0.6101, 0.0864], ["H", "2i", 0.3083, 0.0663, 0.9446], ["H", "2i", 0.3119, 0.7471, 0.0448], ["H", "2i", 0.4039, 0.959, 0.5647], ["H", "2i", 0.4189, 0.5654, 0.7421], ["H", "2i", 0.4415, 0.0612, 0.3256], ["H", "2i", 0.477, 0.6543, 0.5651], ["O", "2i", 0.2873, 0.344, 0.8963], ["O", "2i", 0.385, 0.7972, 0.8292], ["O", "2i", 0.4632, 0.2717, 0.6764], ["N", "2i", 0.3186, 0.0743, 0.7581], ["S", "2i", 0.4299, 0.2529, 0.8004], ["Br", "2i", 0.0345, 0.2076, 0.4711]]}}, "measured": ["Measured at 296 K: a = 5.948 Å, b = 9.587 Å, c = 10.777 Å, α = 114.31°, β = 90.48° and γ = 97.81° (Temel et al., Acta Crystallographica E, 2011; COD 2230350). The relaxed volume is 7.9% smaller. In the measured cell, the relaxed fractional coordinates put the farthest atom 0.54 Å from its measured place."], "notes_on_the_results": {"notes": ["DFT reaches this structure both by itself and after a learned potential has taken the relaxation's first steps. No distortion of lower symmetry was looked for, except any that an order of spins or orbitals brings, so the crystal may be unstable against one.", "Its volume ends 8% smaller than in the measured structure from which it began. The calculation leaves out thermal and zero-point expansion.", "The strongest bonds, judged by their lengths, form separate C₉H₁₂O₃NSBr groups, and the shortest contact between those is H–H at 1.80 Å. Between atoms other than H it is O–Br at 3.09 Å.", "No moments survive from a start with parallel spins.", "The band gap is indirect, from Γ to the zone-boundary point k = (0.5, −0.5, 0.5). The least direct gap lies at a point near k = (−0.07, 0.15, 0.25). Here k is in the reciprocal axes of the conventional cell."]}, "run_times": {"relaxation_and_ground_state": ["The learned potential PET-MAD, first guess at the structure, which DFT may not use (54 atoms): 25 s on 4 vCPUs (Intel Xeon).", "r²SCAN+rVV10 single point, 2 runs (54 atoms, 24 k-points, spin-polarised): 16 to 20 s each on 16 vCPUs.", "r²SCAN+rVV10 relaxation, 4 runs (54 atoms): from 10 s (24 k-points, 2 steps) to 35 s (24 k-points, 17 steps) on 16 vCPUs (AMD EPYC), summing to 84 s.", "r²SCAN+rVV10 single point with band energies, 2 runs (54 atoms, 24 k-points): 12 s (bands at 44 k-points) and 23 s (bands at 81 k-points) on 16 vCPUs (AMD EPYC).", "Together these used 43 vCPU-minutes."]}}